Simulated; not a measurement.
{"formula": "Ba3ScTi2O8", "space_group": "P-3m1", "property": "Bader charges", "method": {"name": "r²SCAN+U (U = 1.4 eV on Ti), with Bader's analysis of the density", "program": "our DFT code", "known_error": "In our tests on over 100 crystals, our DFT code's and VASP's mean charges of an element differed by 0.01 e in the median, and by about 0.3 e at most, in perchlorates, where our DFT code's match a calculation with all the electrons."}, "notes": ["Sites are numbered by element in the order of the structure's list, and are given only where an element's atoms differ by 0.05 e or more.", "A Bader charge is not an oxidation state: in a salt it's usually smaller, and in an alloy it also counts how the atoms share the space.", "Our own script averages the atoms' charges, and gives any maximum of the density on a bond between two like atoms of a non-metal or metalloid to those atoms.", "Electrons between the atoms, as in an electride, count as an atom's unless the density has a maximum there.", "The remaining notes are on the crystal's structure and ground state.", "r²SCAN+U can choose the wrong magnetic order, or give one to a crystal that really has none."], "caution": "The crystal's structure or ground state is in some doubt; see the notes after the results.", "values": {"mean_charges_e": {"Ba": 1.56, "Sc": 2.0, "Ti": 2.11, "O": -1.36}, "charges_of_unlike_sites_e": {"Ba1": 1.62, "Ba2": 1.53, "O1": -1.32, "O2": -1.38}, "mean_basin_volumes_Å3": {"Ba": 23.8, "Sc": 8.7, "Ti": 8.5, "O": 15.7}}, "structure": {"cell": {"a": 5.851, "c": 7.506}, "sites": [["Ba", "1a", 0, 0, 0], ["Ba", "2d", "1/3", "2/3", 0.3484], ["Sc", "1b", 0, 0, 0.5], ["Ti", "2d", "1/3", "2/3", 0.7819], ["O", "2d", "1/3", "2/3", 0.0197], ["O", "6i", 0.1665, 0.8335, 0.6756]], "relaxed_in": "r²SCAN+U (U = 1.4 eV on Ti)", "starting_structure": "a calculated one from the Alexandria database"}, "ground_state": {"method": "r²SCAN+U", "program": "our DFT code", "energy_above_hull_meV_per_atom": 95, "magnetic_order": "ferromagnetic", "kind_of_order_is_decided_in_this_method": false}, "notes_on_the_results": {"notes": ["The remaining notes are on the crystal's structure and ground state.", "The lowest calculated mixture of competing phases rests on the fitted energy of Ti, with which that metal's compounds are usually off by 0.1 eV for each of its atoms, and seldom by over 0.3. Alloys and other metal-rich compounds of Ti are left out in r²SCAN+U, and one of them might lower the mixture.", "The magnetic order is undecided, since the lowest states are too close to rank with confidence.", "The Sc and Ti ions lie on a symmetry axis and, by a rough count from the net moment, may have their d level partly filled, and no run started from a Jahn–Teller distortion that alternates from ion to ion. So r²SCAN+U could have missed a gap that needs such a distortion, or an order of the orbitals or charges.", "The ground state's Fermi level lies about 0.5 eV above a gap of about 4.2 eV, with 1 electron between them for every 14 atoms.", "The crystal comes out as a metal with its U, which suits insulators: a U favours moments, and an order of charges or orbitals that would open a gap can be missed."]}, "run_times": {"this_property": ["Our DFT code, r²SCAN+U single point with Bader charges (14 atoms, 576 k-points, spin-polarised): 43 s on 16 vCPUs (AMD EPYC)."]}}